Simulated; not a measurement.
{"formula": "CsAgCl3", "space_group": "I4/mmm", "property": "plasma frequency and Fermi velocity", "method": {"name": "r²SCAN+rVV10", "program": "The DFT code and BoltzTraP2 26.3.1", "known_error": "In our tests on 28 metals, its plasma frequencies missed the measured ones by 13% in the median and were mostly too high, most of all in the magnets Fe and FeSn, at 1.7 and 2.6 times the measured."}, "notes": ["BoltzTraP2 interpolated the bands from 75 irreducible k-points. The sums over the Fermi surface are at 300 K, without spin–orbit coupling. The plasma frequency is Drude's, unscreened. All electrons are taken to have one mean free path λ, which isn't calculated. Correlations that make electrons heavier are left out."], "caution": "The crystal's structure or ground state is in some doubt; see the notes after the results.", "values": {"plasma_frequency_eV": 2.2, "rms_fermi_velocity_1e5_m_per_s": 5.39, "resistivity_times_mean_free_path_1e-16_ohm_m2": 57.5, "lowest_plasma_frequency_eV": 1.7, "highest_plasma_frequency_eV": 2.41, "resistivity_times_mean_free_path_along_best_axis_1e-16_ohm_m2": 46.9, "resistivity_times_mean_free_path_along_worst_axis_1e-16_ohm_m2": 105}, "structure": {"cell": {"a": 7.201, "c": 10.354}, "sites": [["Cs", "4d", 0, 0.5, 0.25], ["Ag", "2a", 0, 0, 0], ["Ag", "2b", 0, 0, 0.5], ["Cl", "4e", 0, 0, 0.2354], ["Cl", "8h", 0.2575, 0.2575, 0]], "relaxed_in": "r²SCAN+rVV10", "starting_structure": "a measured one from the Crystallography Open Database"}, "ground_state": {"method": "r²SCAN+rVV10", "program": "dft", "energy_above_hull_meV_per_atom": 0, "magnetic_order": "none"}, "notes_on_the_results": {"notes": ["The plasma frequency is 2.41 eV in the ab plane and 1.70 along c, with a root mean square of 2.20. On their own k-mesh, these sums have 0.17 states per eV and atom at the Fermi level.", "The resistivity times λ is 46.9 × 10⁻¹⁶ Ω m² in the ab plane and 105 along c, with a harmonic mean of 57.5.", "The remaining notes are on the crystal's structure and ground state.", "Only estimates put some other structures of this formula higher, so one may still be lower. They rest on stored DFT results in the DFT code's r²SCAN, shifted by a fit to the scale of the DFT code's r²SCAN+rVV10. Only the shift depends on structures that a learned potential relaxed.", "By the formula's charges, there are holes on its Ag or its anions, which r²SCAN+rVV10 may spread too far. So the real crystal may have moments or a gap, as most other salts with such holes do in our calculations."]}, "run_times": {"this_property": ["r²SCAN+rVV10 single point with band energies, 3 runs (10 atoms, 200 k-points): from 8 s (bands at 40 k-points) to 22 s (bands at 320 k-points) on 16 vCPUs (AMD EPYC), summing to 40 s.", "BoltzTraP2, band interpolation and Boltzmann transport, 2 runs (10 atoms, 2 bands): 2 s (40 irreducible k-points) and 3 s (75 irreducible k-points) on 4 vCPUs (Intel Xeon).", "Together these used 11 vCPU-minutes."]}}